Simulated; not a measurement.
{"formula": "Na4ZnP6O18·6H2O", "space_group": "P-1", "property": "band gap", "method": {"name": "HSE06, without phonons or spin–orbit coupling, but for the values that name the coupling", "program": "dft"}, "notes": ["Coordinates of k are in the reciprocal axes of the conventional cell."], "values": {"band_gap_eV": 7.15, "gap_type": "direct", "valence_top_at": "Γ", "conduction_bottom_at": "Γ", "least_direct_gap_eV": 7.15, "band_gap_with_spin_orbit_eV": 7.15}, "structure": {"cell": {"a": 7.351, "b": 9.092, "c": 9.225, "alpha": 64.41, "beta": 74.64, "gamma": 71.93}, "sites": [["Na", "2i", 0.1475, 0.1571, 0.5933], ["Na", "2i", 0.3692, 0.7823, 0.4771], ["Zn", "1a", 0, 0, 0], ["H", "2i", 0.2583, 0.4712, 0.4968], ["H", "2i", 0.3221, 0.7908, 0.0862], ["H", "2i", 0.1947, 0.687, 1.0771], ["H", "2i", 0.2858, 0.4184, 0.3555], ["H", "2i", 0.3407, 0.8427, 0.7938], ["H", "2i", 0.5204, 0.8911, 0.6707], ["P", "2i", 0.0418, 0.5664, 0.743], ["P", "2i", 0.1486, 0.1256, 0.2136], ["P", "2i", 0.3131, 0.2413, 0.8708], ["O", "2i", 0.014, 0.7038, 0.8188], ["O", "2i", 0.0594, 0.0033, 0.2046], ["O", "2i", 0.1141, 0.6409, 0.5647], ["O", "2i", 0.1348, 0.5018, 0.2031], ["O", "2i", 0.1791, 0.1649, 0.8424], ["O", "2i", 0.2184, 0.4361, 0.8333], ["O", "2i", 0.2312, 0.0769, 0.3631], ["O", "2i", 0.2372, 0.7937, 0.0181], ["O", "2i", 0.3167, 0.1741, 0.0626], ["O", "2i", 0.3256, 0.3781, 0.462], ["O", "2i", 0.3871, 0.8879, 0.6773], ["O", "2i", 0.4829, 0.7772, 0.2104]], "relaxed_in": "r²SCAN", "starting_structure": "a measured one from the Crystallography Open Database"}, "ground_state": {"method": "r²SCAN", "program": "dft", "energy_above_hull_meV_per_atom": 24, "band_gap_eV": 5.85, "magnetic_order": "none"}, "notes_on_the_results": {"notes": ["The valence bands are as high at the zone-boundary point k = (0.5, 0.5, 0.5), to within 0.01 eV.", "Spin–orbit coupling doesn't change the gap in r²SCAN on this structure, and so is taken not to change HSE06's."], "on_the_method": {"known_error": "In our tests on 19 crystals other than halides to which it gave over 6 eV, HSE06 missed the measured gap, mostly an edge of absorption, by 0.65 eV on average, and was usually too narrow."}}, "run_times": {"this_property": ["HSE06 single point with band energies (47 atoms, 12 k-points, bands at 6 k-points): 29 s on 16 vCPUs (AMD EPYC).", "r²SCAN+SOC single point with band energies (47 atoms, 3×3×3 k-mesh, with a search for the band edges over many further k-points): 58 s on 16 vCPUs (AMD EPYC).", "Together these used 23 vCPU-minutes.", "Of these, the runs added for a study of the band edges with spin–orbit coupling (methods run: r²SCAN+SOC) used 15 vCPU-minutes.", "A calculation may also rest on runs that weren't added for it."]}}